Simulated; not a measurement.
{"formula": "Rb2OsO2Br4", "space_group": "I4/mmm", "property": "spin–orbit splittings at the band edges", "method": {"name": "r²SCAN with spin–orbit coupling", "program": "dft", "known_error": "In our tests on 11 semiconductors with no atom heavier than tellurium, r²SCAN's split-off energies were typically 5% under the measured ones (in Carrier and Wei, arXiv:cond-mat/0403409), while its gaps are usually too narrow, and its spin splittings have had only one test against measurement (Sakano et al., arXiv:1205.3005)."}, "notes": ["The bands, and so the gap, were made self-consistent with spin–orbit coupling, with no atom moved.", "The crystal has an inversion, which with time reversal keeps every level twofold, so no band's spins are split.", "Coordinates of k are in the reciprocal axes of the conventional cell.", "The remaining notes are on the crystal's structure and ground state.", "The gap in r²SCAN+rVV10 is typically 20 to 30% too narrow, by our tests."], "structure": {"cell": {"a": 7.414, "c": 9.222}, "sites": [["Rb", "4d", 0, 0.5, 0.25], ["Os", "2a", 0, 0, 0], ["O", "4e", 0, 0, 0.1879], ["Br", "8h", 0.2442, 0.2442, 0]], "relaxed_in": "r²SCAN+rVV10", "starting_structure": "a calculated one, made by putting other elements into a structure from the Materials Project or the Crystallography Open Database and relaxing it with the learned potential PET-OMat"}, "values": {"r²SCAN_gap_without_the_coupling_eV": 1.92, "r²SCAN_gap_with_the_coupling_eV": 1.9, "valence_top_at": "zone-boundary point k = (0.5, 0.5, 0)", "conduction_bottom_at": "zone-boundary point k = (0.5, 0.5, 0)", "valence_spin_splitting_meV": 0, "valence_spin_splitting_coefficient_α_eV_Å": 0, "conduction_spin_splitting_meV": 0, "conduction_spin_splitting_coefficient_α_eV_Å": 0}, "ground_state": {"method": "r²SCAN+rVV10", "program": "dft", "energy_above_hull_meV_per_atom": 31, "magnetic_order": "none"}, "notes_on_the_results": {"notes": ["Without the coupling, neither edge is a threefold level that lies clear of the other bands, so no split-off energy is given."]}, "run_times": {"this_property": ["r²SCAN single point, 2 runs (9 atoms): 6 s (45 k-points) and 13 s (144 k-points) on 4 vCPUs (Intel Xeon).", "r²SCAN single point with band energies, 2 runs (9 atoms, 45 k-points): 7 s (bands at 4 k-points) and 16 s (bands at 37 k-points) on 4 vCPUs (Intel Xeon).", "r²SCAN+SOC single point with band energies (9 atoms, 45 k-points, with a search for the band edges over many further k-points): 9 s on 16 vCPUs (Intel Xeon).", "Together these used 5.2 vCPU-minutes."]}}